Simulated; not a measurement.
{"formula": "Ba2CrTaS6", "space_group": "R-3m", "property": "Bader charges", "method": {"name": "r²SCAN, with Bader's analysis of the density", "program": "our DFT code", "known_error": "In our tests on over 100 crystals, our DFT code's and VASP's mean charges of an element differed by 0.01 e in the median, and by about 0.3 e at most, in perchlorates, where our DFT code's match a calculation with all the electrons."}, "notes": ["Sites are numbered by element in the order of the structure's list, and are given only where an element's atoms differ by 0.05 e or more.", "A Bader charge is not an oxidation state: in a salt it's usually smaller, and in an alloy it also counts how the atoms share the space.", "Our own script averages the atoms' charges, and gives any maximum of the density on a bond between two like atoms of a non-metal or metalloid to those atoms.", "The values leave out spin–orbit coupling.", "The remaining notes are on the crystal's structure and ground state.", "r²SCAN can choose the wrong magnetic order, or give one to a crystal that really has none."], "caution": "The crystal's structure or ground state is in some doubt; see the notes after the results.", "structure": {"cell": {"a": 6.83, "c": 34.289}, "sites": [["Ba", "6c", 0, 0, 0.1204], ["Ba", "6c", 0, 0, 0.2938], ["Cr", "6c", 0, 0, 0.4146], ["Ta", "3a", 0, 0, 0], ["Ta", "3b", 0, 0, 0.5], ["S", "18h", 0.1628, 0.8372, 0.4564], ["S", "18h", 0.1666, 0.8334, 0.6256]], "relaxed_in": "r²SCAN", "starting_structure": "a calculated one from the Alexandria database"}, "values": {"mean_charges_e": {"Ba": 1.56, "Cr": 1.4, "Ta": 2.22, "S": -1.12}, "charges_of_unlike_sites_e": {"S1": -1.09, "S2": -1.16}, "mean_basin_volumes_Å3": {"Ba": 26.4, "Cr": 9.4, "Ta": 11.6, "S": 26.2}}, "ground_state": {"method": "r²SCAN", "program": "our DFT code", "energy_above_hull_meV_per_atom": 29, "magnetic_order": "antiferromagnetic"}, "notes_on_the_results": {"notes": ["The remaining notes are on the crystal's structure and ground state.", "Without a U, the gap in r²SCAN of a compound with moments on an open d shell can be several times too narrow."]}, "run_times": {"this_property": ["Our DFT code, r²SCAN single point with Bader charges (40 atoms, 48 k-points, spin-polarised): 69 s on 16 vCPUs (AMD EPYC)."]}}